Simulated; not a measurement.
{"property": "formation energy and charge levels of a defect in a 2D semiconductor or insulator", "host": "monolayer PdS₂ (pentagonal)", "formula": "PdS2", "defect": "Sn on a site of S", "symbol": "Sn_S", "series": ["Atoms on a site of S, in monolayer PdS₂, with what is put in changing", "Monolayers with Sn on the site of an anion, with the host changing"], "method": "Plane-wave PAW DFT in our DFT code, on a free-standing monolayer that repeats only in its plane, with no symmetry and no vibrations. r²SCAN+rVV10 made 92 rough relaxations in a cell of 48 sites at one k-point, from different sites, remade bonds, random moves and net spins, and from the lowest neutral shapes among 120 relaxations in the learned potential PET-MAD and in another. r²SCAN+rVV10 relaxed the lowest few at each charge in the main cell of 72 sites at Γ, and HSE06, which has no dispersion here, relaxed the lowest few of those, and each charge's shape at the next. r²SCAN+rVV10 also tried HSE06's lowest. rev-vdW-DF2 relaxed only r²SCAN+rVV10's lowest, or failing that HSE06's. Each of these three functionals has its own lattice, which is held. Forces were brought under 0.025 eV/Å. The charges from −2 to +2 were tried. The screened hybrid is a single point on HSE06's structure. It is r²SCAN with a share of exact exchange that follows the sheet's calculated screening, from 7% at short range to 100% at long range. Spin–orbit coupling is only in the values that name it, which are single points with any moment along the normal. Each listed charge's lowest state in the main cell was tested by our DFT code's search for lower electronic states. A charged cell is corrected to a lone defect by our own form of the dielectric-slab correction (after Komsa and others, Phys. Rev. X 4, 031044), with r²SCAN+rVV10's static polarisabilities and the far atoms' potentials.", "lab_check_and_known_error": "This kind missed its lab check for levels, sites and ionisation energies, and passed it for the type of doping. The levels were measured by tunnelling in Mo and W dichalcogenides on substrates, while these sheets are free, and are themselves uncertain by 0.1 to 0.35 eV. With spin–orbit shifts added, HSE06's one-electron levels missed 21 measured depths by 0.30 eV on average (14% of the gap, against a mark of 10%), mostly by being shallower, and ordered 87% of clearly different pairs rightly. Its charge transition levels missed 12 by 0.29 eV (15%), the screened hybrid's by 0.27 (14%), and both ordered only 55% rightly. HSE06 had the measured type of doping in 24 of 26 cases, and the site, shape or spin in 10 of 14, some of them measured on thicker crystals, and two hosts' ionisation energies missed by 3% on average. Before doubtful measurements were set aside those were 25 of 29, 10 of 15 and, for three hosts, 6%. No formation energy was checked against a measurement. In r²SCAN+rVV10, and mostly in Mo and W dichalcogenides, a cell about twice as large moved formation energies and levels by 0.02 eV on average (under 1% of the mean energy or gap), though a shallow carrier's can move by 0.2. In that functional VASP repeated 49 formation energies to 0.02 eV on average (0.7% of their mean size), and 99 levels to under 0.01 eV (0.3% of the gap). In 59 cases from across this kind, a search with three times the starts found an HSE06 state that was over 0.1 eV lower (4% of a typical gap) at 10 of 195 charges, by up to 0.85 eV, though at none in a Mo or W dichalcogenide.", "definitions": "A defect counts as named while its guests stay near their sites and no other atom leaves its own by most of a bond. Other defects of the same atoms, such as swaps, weren't searched in full. Charge transition levels are thermodynamic, between the lowest shapes and spins found at each charge, and include the weakly screened energy of charging a sheet in vacuum. Of the band gaps, only the screened hybrid's and G₀W₀'s have that energy too, so a level just beyond another method's edge (a negative depth) can be inside a free sheet's gap. The screened hybrid's depths can be a few tenths of an eV too large, as its gap is mostly wider than G₀W₀'s and lacks spin–orbit coupling. A substrate or a dielectric would narrow the gap, and make donors and acceptors shallower. A carrier spreads over the cell if its mean weight on the outer half of the atoms is over 60% of that on all. A charge that is only such a carrier isn't counted, and a method that doesn't hold a charge has no value for its levels. A defect that is positive at mid-gap acts as a donor, and one that is negative as an acceptor, while a neutral one may still be a deep trap. There two charges are given where a level lies within 0.1 eV, and a neutral defect's spread carrier counts as given up. The screening length is 2π times the in-plane polarisability. One-electron levels are Kohn–Sham eigenvalues above that method's valence band, aligned by the far atoms with no charge correction. They're among the ten bands on either side of the last filled one, less those that spread over the cell. Without spin or spin–orbit coupling each holds two electrons. HSE06's solid reservoirs have r²SCAN+rVV10's cells, which are scaled to its own minimum unless they hold layers, chains or molecules. In a limit that is rich in one of the host's elements, the monolayer sets the other's, and no further compound is considered. A method in which the monolayer is unstable against its elements has no such limits. Heights count from the bent sheet, and nearest atoms are in Å from the defect's middle, with z along the normal. Moments are Hirshfeld's. A small v is a vacancy.", "notes": ["HSE06 suits metals poorly, so its formation energies that rest on metallic Pd are less sure, though the levels don't rest on that. In HSE06, r²SCAN+rVV10 and rev-vdW-DF2 that metal has a cohesion of about 3.0, 4.4 and 4.0 eV an atom.", "Sn_S(+1) is counted, in r²SCAN+rVV10 and the runs that start from it, with another shape. There: One Sn lies 1.00 Å outwards and 1.18 Å sideways from a site of S, with 1 S at 2.52 Å and 2 Pd at 2.66 and 2.80 Å. From it, that site's other neighbours are 1 Pd at 3.75 Å. Around a taken site of S, Pd–S has closed from 3.38 to 2.83 Å.", "At the charge +2, HSE06 didn't hold a further hole at the defect, though a run held it with the same atoms as another defect.", "In HSE06 the level to the charge -2 lies well inside the conduction band, and isn't listed.", "In the screened hybrid the charge +1 is stable over less than 0.15 eV, which is within the method's error."], "host_values": {"lattice_constants_Å": {"HSE06": [5.427, 5.524], "r²SCAN+rVV10": [5.407, 5.526], "rev-vdW-DF2": [5.435, 5.551]}, "bonds_in_HSE06_Å": {"S–S": [2.08], "Pd–S": [2.31, 2.32]}, "band_gap_eV": {"HSE06": 2.19, "screened hybrid": 2.76, "r²SCAN+rVV10": 1.44, "rev-vdW-DF2": 1.3, "r²SCAN+rVV10 with spin–orbit coupling": 1.41, "G₀W₀ from r²SCAN, on HSE06's structure": 2.49}, "valence_band_from_the_vacuum_eV": {"HSE06": -6.2, "screened hybrid": -6.53, "r²SCAN+rVV10": -5.75, "rev-vdW-DF2": -5.78, "r²SCAN+rVV10 with spin–orbit coupling": -5.75}, "static_screening_length_in_r²SCAN+rVV10_Å": 24.8, "formation_energy_eV_per_formula_unit": {"HSE06": -1.29, "r²SCAN+rVV10": -0.65, "rev-vdW-DF2": -0.58}}, "formation_energy_when_neutral_eV": {"caution": "Some of these results are doubtful; see the notes after them.", "from α-Sn and α-S": {"HSE06": 1.22, "r²SCAN+rVV10": 1.2, "rev-vdW-DF2": 1.03}, "on the two limits": "They are lower bounds, since a guest's own compounds with the host's elements may form first, which can raise them by several eV.", "S-rich, with Sn from α-Sn": {"HSE06": 1.22, "r²SCAN+rVV10": 1.2, "rev-vdW-DF2": 1.03}, "Pd-rich, with Sn from α-Sn": {"HSE06": 0.58, "r²SCAN+rVV10": 0.88, "rev-vdW-DF2": 0.74}, "notes_on_the_results": {"caution": ["The defect bends or strains the whole cell, so its energies depend on the cell's size, and a substrate would change them."]}}, "charge_with_the_Fermi_level_at_mid_gap": {"HSE06": "0", "screened hybrid": "0", "r²SCAN+rVV10": "0", "rev-vdW-DF2": "0"}, "charges_stable_within_the_gap": {"HSE06": [0, -1], "screened hybrid": [1, 0, -1]}, "charge_transition_levels": [{"transition": "(+1/0)", "caution": "Some of these results are doubtful; see the notes after them.", "from_the_vacuum_eV": {"HSE06": -6.45, "screened hybrid": -6.4, "r²SCAN+rVV10": -6.38, "rev-vdW-DF2": -6.38, "r²SCAN+rVV10 with spin–orbit coupling": -6.39}, "above_the_valence_band_eV": {"HSE06": -0.25, "screened hybrid": 0.13, "r²SCAN+rVV10": -0.62, "rev-vdW-DF2": -0.6, "r²SCAN+rVV10 with spin–orbit coupling": -0.64}, "below_the_conduction_band_eV": {"HSE06": 2.44, "screened hybrid": 2.63, "r²SCAN+rVV10": 2.06, "rev-vdW-DF2": 1.9, "r²SCAN+rVV10 with spin–orbit coupling": 2.06}, "notes_on_the_results": {"caution": ["At the charge +1, r²SCAN+rVV10 has another shape or spin than HSE06, and rev-vdW-DF2 starts from that. At the charge +1 the carrier is lower when spread over the cell in r²SCAN+rVV10, where a higher state that holds it is counted."]}}, {"transition": "(0/-1)", "from_the_vacuum_eV": {"HSE06": -4.38, "screened hybrid": -4.5, "r²SCAN+rVV10": -4.46, "rev-vdW-DF2": -4.56, "r²SCAN+rVV10 with spin–orbit coupling": -4.46}, "above_the_valence_band_eV": {"HSE06": 1.82, "screened hybrid": 2.02, "r²SCAN+rVV10": 1.29, "rev-vdW-DF2": 1.22, "r²SCAN+rVV10 with spin–orbit coupling": 1.29}, "below_the_conduction_band_eV": {"HSE06": 0.37, "screened hybrid": 0.73, "r²SCAN+rVV10": 0.15, "rev-vdW-DF2": 0.08, "r²SCAN+rVV10 with spin–orbit coupling": 0.13}}], "agreement_of_the_methods": "HSE06, r²SCAN+rVV10 and rev-vdW-DF2 agree on the sign of the formation energy from the elements, and span 0.19 eV, or 16% of the largest. HSE06, screened hybrid, r²SCAN+rVV10 and rev-vdW-DF2 agree on its charge at mid-gap. From the vacuum, the 4 functionals' (+1/0) levels span 0.07 eV, or 3% of HSE06's gap. From the vacuum, the 4 functionals' (0/-1) levels span 0.18 eV, or 8% of HSE06's gap.", "states": [{"charge": 1, "method": "HSE06", "net_spin_μB": 1, "structure": "One Sn lies 0.59 Å inwards and 0.14 Å sideways from a site of S, with 1 S at 2.34 Å and 3 Pd at 2.49 (×2) and 3.26 Å. The sheet bends by 0.5 Å across the cell.", "largest_moments_μB": ["S 0.15", "S 0.12", "S 0.08", "Sn 0.08", "Pd 0.06", "Pd 0.06"], "Bader_charges_e": ["Sn +1.11"], "one_electron_levels_in_the_gap_eV": {"HSE06": ["1.74: up, empty, 37% on S, 34% on Pd, 29% on Sn", "0.32: down, empty, 62% on S, 30% on Pd, 8% on Sn", "1.79: down, empty, 37% on S, 34% on Pd, 29% on Sn"], "r²SCAN+rVV10 with spin–orbit coupling": ["0.04: filled", "0.46: empty", "0.84: empty", "0.88: empty", "1.36 (×2): empty"]}, "charge_correction_eV": 0.71, "nearest_atoms": ["Sn 0.00 0.00 -0.32", "S -1.30 1.43 -1.64", "Pd -0.55 -2.42 -0.32", "Pd 2.41 0.61 -0.14", "S 1.59 -2.85 0.50", "S -2.64 -1.67 -1.05", "S 1.64 2.73 0.26", "Pd -3.20 0.56 -0.53", "S 2.83 -1.62 -0.67", "Pd -0.51 3.37 -0.54"], "next_states_found": [{"higher_by_eV": {"HSE06": 0.17}, "net_spin_μB": 1, "structure": "One Sn lies 1.06 Å outwards and 1.28 Å sideways from a site of S, with 1 S at 2.51 Å and 2 Pd at 2.67 and 2.82 Å. From it, that site's other neighbours are 1 Pd at 3.88 Å. Around a taken site of S, Pd–S has closed from 3.39 to 2.90 Å."}]}, {"charge": 0, "method": "HSE06", "net_spin_μB": 0, "structure": "One Sn lies 0.65 Å inwards from a site of S, with 1 S at 2.37 Å and 2 Pd at 2.46 Å. The sheet bends by 0.6 Å across the cell.", "Bader_charges_e": ["Sn +1.10"], "one_electron_levels_in_the_gap_eV": {"HSE06": ["0.09: filled, 67% on S, 29% on Pd, 5% on Sn", "1.94: empty, 37% on S, 35% on Pd, 28% on Sn"], "r²SCAN+rVV10 with spin–orbit coupling": ["1.04 (×2): empty"]}, "nearest_atoms": ["Sn 0.00 0.00 -0.53", "S -1.40 1.51 -1.70", "Pd -0.66 -2.36 -0.57", "Pd 2.36 0.70 -0.43", "S 1.50 -2.75 0.22", "S 2.79 -1.53 -0.92", "S 1.55 2.78 0.05", "S -2.77 -1.60 -1.19", "Pd -3.30 0.63 -0.61", "Pd -0.60 3.46 -0.66"], "next_states_found": [{"higher_by_eV": {"HSE06": 0.33}, "net_spin_μB": 0, "structure": "One S lies 1.68 Å inwards and 0.09 Å sideways from a site of S, with 1 S at 2.10 Å and 2 Pd at 2.29 and 2.35 Å. One Sn lies 0.25 Å outwards and 0.21 Å sideways from a site of S, with 1 S at 2.39 Å and 2 Pd at 2.48 Å. Those two sites are 3.36 Å apart. The sheet bends by 0.7 Å across the cell."}, {"higher_by_eV": {"HSE06": 0.69}, "net_spin_μB": 0, "structure": "One Sn lies 0.80 Å outwards and 0.69 Å sideways from a site of S, with 1 S at 2.51 Å and 3 Pd at 2.63, 3.02 and 3.19 Å."}]}, {"charge": -1, "method": "HSE06", "net_spin_μB": 1, "structure": "One Sn lies 0.35 Å outwards from a site of S, with 1 S at 2.47 Å and 2 Pd at 2.55 Å. The sheet bends by 0.2 Å across the cell.", "largest_moments_μB": ["Sn 0.41", "Pd 0.14", "Pd 0.13"], "Bader_charges_e": ["Sn +0.81"], "one_electron_levels_in_the_gap_eV": {"HSE06": ["0.02: up, filled, 62% on S, 37% on Pd", "0.12: up, filled, 66% on S, 33% on Pd", "0.34: up, filled, 58% on S, 32% on Pd, 11% on Sn", "0.98: up, filled, 35% on S, 33% on Sn, 32% on Pd", "0.04: down, filled, 63% on S, 36% on Pd", "0.16: down, filled, 65% on S, 34% on Pd", "0.45: down, filled, 53% on S, 33% on Pd, 14% on Sn", "1.95: down, empty, 37% on Pd, 33% on S, 29% on Sn"], "r²SCAN+rVV10 with spin–orbit coupling": ["0.08: filled", "0.12: filled", "0.20: filled", "0.25: filled", "0.71: filled", "1.21: empty"]}, "charge_correction_eV": 0.7, "nearest_atoms": ["Sn 0.00 0.00 1.04", "S -1.15 1.27 -0.74", "Pd 2.33 0.68 0.23", "Pd -0.58 -2.34 0.21", "S 2.70 -1.52 -0.33", "S 1.59 -2.83 0.88", "S 1.59 2.81 0.65", "S -2.61 -1.54 -0.56", "Pd -3.27 0.62 -0.02", "Pd -0.55 3.41 -0.08"], "next_states_found": [{"higher_by_eV": {"HSE06": 0.24}, "net_spin_μB": 1, "structure": "One S lies 1.68 Å inwards and 0.11 Å sideways from a site of S, with 1 S at 2.10 Å and 2 Pd at 2.29 and 2.33 Å. One Sn lies 0.67 Å outwards and 0.26 Å sideways from a site of S, with 1 S at 2.48 Å and 2 Pd at 2.55 and 2.58 Å. Those two sites are 3.37 Å apart. The sheet bends by 0.7 Å across the cell."}]}], "lowest_neutral_shapes_of_the_search": [{"method": "r²SCAN+rVV10, roughly, in the small cell", "above_the_lowest_eV": 0.0, "net_spin_μB": 0, "structure": "One Sn lies 0.20 Å inwards and 0.08 Å sideways from a site of S, with 1 S at 2.40 Å and 3 Pd at 2.48 (×2) and 3.30 Å. The sheet bends by 0.3 Å across the cell."}, {"method": "r²SCAN+rVV10, roughly, in the small cell", "above_the_lowest_eV": 0.23, "net_spin_μB": 0, "structure": "One S lies 1.77 Å inwards and 0.15 Å sideways from a site of S, with 1 S at 2.15 Å and 2 Pd at 2.30 and 2.34 Å. One Sn lies 0.13 Å inwards and 0.08 Å sideways from a site of S, with 1 S at 2.41 Å and 3 Pd at 2.48 (×2) and 3.33 Å. Those two sites are 3.37 Å apart. The sheet bends by 0.6 Å across the cell."}, {"method": "r²SCAN+rVV10, roughly, in the small cell", "above_the_lowest_eV": 0.26, "net_spin_μB": 0, "structure": "One S lies 1.76 Å inwards and 0.07 Å sideways from a site of S, with 1 S at 2.11 Å and 2 Pd at 2.29 and 2.34 Å. One Sn lies 0.29 Å outwards and 0.22 Å sideways from a site of S, with 1 S at 2.41 Å and 2 Pd at 2.48 and 2.50 Å. Those two sites are 3.37 Å apart. The sheet bends by 0.7 Å across the cell."}, {"method": "r²SCAN+rVV10, roughly, in the small cell", "above_the_lowest_eV": 0.46, "net_spin_μB": 0, "structure": "One Sn lies 0.71 Å outwards and 0.59 Å sideways from a site of S, with 1 S at 2.52 Å and 3 Pd at 2.65 and 3.02 (×2) Å. The sheet bends by 0.2 Å across the cell."}], "run_times": ["r²SCAN+rVV10 single point in our DFT code (48 atoms): 17 s on 4 vCPUs (AMD EPYC).", "r²SCAN+rVV10 rough relaxations of the search, up to eight in turn, in our DFT code, 20 runs (48 atoms): 58 to 1,284 s each on 4 vCPUs (AMD EPYC, Intel Xeon).", "relaxations with a learned potential, and not DFT (48 atoms): 19 s on one shared H100.", "relaxations with the learned potential PET-MAD, and not DFT (48 atoms): 243 s on 16 vCPUs (AMD EPYC).", "r²SCAN+rVV10 single point in our DFT code, 6 runs (72 atoms): 18 to 36 s each on 16 vCPUs (AMD EPYC).", "r²SCAN+rVV10 relaxation in our DFT code, 11 runs (72 atoms): 28 to 149 s each on 16 vCPUs (AMD EPYC, AMD EPYC 9755).", "HSE06 single point in our DFT code (72 atoms): 10 s on one H200.", "HSE06 relaxation in our DFT code, 4 runs (72 atoms): 13 to 20 s each on one H200.", "HSE06 relaxation in our DFT code, 6 runs (72 atoms): 10 to 23 s each on one H100.", "HSE06 relaxation in our DFT code, 4 runs (72 atoms): 127 to 321 s each on 16 vCPUs (AMD EPYC, Intel Xeon).", "HSE06 search for a lower electronic state in our DFT code, 4 runs (72 atoms): 21 to 32 s each on one H200.", "r²SCAN+rVV10 search for a lower electronic state in our DFT code, 4 runs (72 atoms): 71 to 107 s each on 16 vCPUs (AMD EPYC).", "screened hybrid single point in our DFT code (72 atoms): 20 s on one H100.", "screened hybrid single point with a search for a lower electronic state in our DFT code (72 atoms): 55 s on one H200.", "rev-vdW-DF2 single point in our DFT code (72 atoms): 16 s on 16 vCPUs (AMD EPYC).", "rev-vdW-DF2 relaxation with a search for a lower electronic state in our DFT code, 4 runs (72 atoms): 39 to 86 s each on 16 vCPUs (AMD EPYC).", "r²SCAN+rVV10 spin–orbit single point in our DFT code (72 atoms): 13 s on one H100.", "r²SCAN+rVV10 spin–orbit single point with a search for a lower electronic state in our DFT code, 3 runs (72 atoms): 12 to 20 s each on one H200.", "screened hybrid single point with a search for a lower electronic state in our DFT code, 3 runs (72 atoms): 29 to 60 s each on one H100.", "r²SCAN+rVV10 spin–orbit single point with a search for a lower electronic state in our DFT code (72 atoms): 24 s on one H100."]}